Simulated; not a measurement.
{"formula": "K2CaCr2O8·2H2O", "space_group": "P-1", "property": "spin–orbit splittings at the band edges", "method": {"name": "r²SCAN with spin–orbit coupling", "program": "dft", "known_error": "In our tests on 11 semiconductors with no atom heavier than tellurium, r²SCAN's split-off energies were typically 5% under the measured ones (in Carrier and Wei, arXiv:cond-mat/0403409), while its gaps are usually too narrow, and its spin splittings have had only one test against measurement (Sakano et al., arXiv:1205.3005)."}, "notes": ["The bands, and so the gap, were made self-consistent with spin–orbit coupling, with no atom moved.", "The crystal has an inversion, which with time reversal keeps every level twofold, so no band's spins are split.", "Coordinates of k are in the reciprocal axes of the conventional cell.", "The remaining notes are on the crystal's structure and ground state.", "In a chromate or an alkali metal's vanadate, the gap in r²SCAN can be too wide, as four were by 15 to 23% in our tests."], "values": {"r²SCAN_gap_without_the_coupling_eV": 3.32, "r²SCAN_gap_with_the_coupling_eV": 3.32, "valence_top_at": "near k = (−0.04, 0.04, 0.33)", "conduction_bottom_at": "Γ", "valence_spin_splitting_meV": 0, "valence_spin_splitting_coefficient_α_eV_Å": 0, "conduction_spin_splitting_meV": 0, "conduction_spin_splitting_coefficient_α_eV_Å": 0}, "structure": {"cell": {"a": 5.95, "b": 6.484, "c": 7.652, "alpha": 109.68, "beta": 95.81, "gamma": 109.93}, "sites": [["K", "2i", 0.358, 0.707, 0.2406], ["Ca", "1a", 0, 0, 0], ["Cr", "2i", 0.3239, 0.6492, 0.7561], ["O", "2i", 0.0666, 0.9669, 0.2918], ["O", "2i", 0.1115, 0.6752, 0.8758], ["O", "2i", 0.2427, 0.3657, 0.6166], ["O", "2i", 0.358, 0.8091, 0.6312], ["O", "2i", 0.4134, 0.2646, 0.0888], ["H", "2i", 0.0537, 0.1516, 0.6739], ["H", "2i", 0.1336, 0.1193, 0.4043]], "relaxed_in": "r²SCAN", "starting_structure": "a calculated one from the Open Quantum Materials Database"}, "ground_state": {"method": "r²SCAN", "program": "dft", "energy_above_hull_meV_per_atom": 0, "magnetic_order": "none"}, "notes_on_the_results": {"notes": ["Without the coupling, neither edge is a threefold level that lies clear of the other bands, so no split-off energy is given."]}, "run_times": {"this_property": ["r²SCAN+SOC single point with band energies (19 atoms, 48 k-points, with a search for the band edges over many further k-points): 32 s on 16 vCPUs (Intel Xeon)."]}}